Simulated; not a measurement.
{"formula": "BaSr2MgSi2O8", "space_group": "P-3m1", "property": "Raman spectrum", "method": {"name": "harmonic modes at Γ, from force constants, Born charges and Raman tensors by perturbation theory in r²SCAN, with Placzek's formula for a powder's areas at 532 nm and 300 K, off resonance", "program": "The DFT code, with our own scripts for the modes, their symmetries and their areas", "known_error": "In our tests on 40 insulators, half of 110 measured Raman lines were met within 1.4%, and nine in ten within 7%; the line of largest area was the one that is measured strongest in 8 of 10 crystals (whose spectra we took from memory), and no efficiency was set against a measured one."}, "notes": ["Strongest means of largest area. Widths aren't calculated, and a narrow line may stand taller.", "Only a few kinds of bond are examined in naming a mode's motion, so it may also stretch others.", "The remaining notes are on the crystal's structure and ground state.", "The gap in r²SCAN is typically 20 to 30% too narrow, by our tests."], "values": {"lines_allowed_by_symmetry": 11, "strongest_line_cm-1": 884, "strongest_line_percent_of_area": 54, "strongest_line_efficiency_1e-9_per_cm_per_sr": 37, "total_efficiency_1e-9_per_cm_per_sr": 69, "lines": [{"frequency_cm-1": 117, "symmetry": "Eg", "area_percent_of_strongest": 14, "kinetic_energy_and_motion": "Sr 78%, O 17%"}, {"frequency_cm-1": 142, "symmetry": "A1g", "area_percent_of_strongest": 4, "kinetic_energy_and_motion": "Sr 92%"}, {"frequency_cm-1": 151, "symmetry": "Eg", "area_percent_of_strongest": 4, "kinetic_energy_and_motion": "O 73%, Sr 20%"}, {"frequency_cm-1": 213, "symmetry": "Eg", "area_percent_of_strongest": 10, "kinetic_energy_and_motion": "O 83%, Si 16%; shifts SiO₄ groups"}, {"frequency_cm-1": 289, "symmetry": "A1g", "area_percent_of_strongest": 5, "kinetic_energy_and_motion": "O 65%, Si 30%; shifts SiO₄ groups"}, {"frequency_cm-1": 386, "symmetry": "Eg", "area_percent_of_strongest": 24, "kinetic_energy_and_motion": "O 98%; bends SiO₄ groups"}, {"frequency_cm-1": 507, "symmetry": "Eg", "area_percent_of_strongest": 6, "kinetic_energy_and_motion": "O 71%, Si 29%; bends SiO₄ groups"}, {"frequency_cm-1": 554, "symmetry": "A1g", "area_percent_of_strongest": 5, "kinetic_energy_and_motion": "O 79%, Si 19%; bends SiO₄ groups"}, {"frequency_cm-1": 866, "symmetry": "Eg", "area_percent_of_strongest": "<1", "kinetic_energy_and_motion": "O 58%, Si 42%; stretches Si–O antisymmetrically"}, {"frequency_cm-1": 884, "symmetry": "A1g", "area_percent_of_strongest": 100, "kinetic_energy_and_motion": "O 100%; stretches Si–O symmetrically"}, {"frequency_cm-1": 1013, "symmetry": "A1g", "area_percent_of_strongest": 14, "kinetic_energy_and_motion": "O 54%, Si 46%; stretches Si–O antisymmetrically"}], "optical_modes_by_where_symmetry_allows_them": {"Raman": "5A1g + 6Eg", "infrared": "6A2u + 7Eu", "neither Raman nor infrared": "A1u + A2g"}, "mean_electronic_permittivity": 3.14}, "structure": {"cell": {"a": 5.495, "c": 7.02}, "sites": [["Ba", "1a", 0, 0, 0], ["Sr", "2d", "1/3", "2/3", 0.3381], ["Mg", "1b", 0, 0, 0.5], ["Si", "2d", "1/3", "2/3", 0.7706], ["O", "2d", "1/3", "2/3", 0.9988], ["O", "6i", 0.1751, 0.8249, 0.6771]], "relaxed_in": "r²SCAN", "starting_structure": "a calculated one from the Materials Project"}, "ground_state": {"method": "r²SCAN", "program": "dft", "energy_above_hull_meV_per_atom": 0, "magnetic_order": "none"}, "notes_on_the_results": {"notes": ["In the vibration at 884 cm⁻¹, with the largest move of an atom taken as 0.1 Å, the first-order changes of length include +0.09 to +0.10 Å for Si–O (1.60 to 1.64 Å long, and changing most at 1.60), −0.09 Å for Mg–O (2.08 Å long), −0.10 to +0.02 Å for Sr–O (2.38 to 2.82 Å long, and changing most at 2.38) and −0.02 to 0.00 Å for Ba–O (2.81 to 3.17 Å long, and changing most at 2.81).", "For the three strongest lines, the sites with at least 15% of the kinetic energy are: O2 (71%) and O1 (28%) in the A1g line at 884 cm⁻¹; O2 (78%) and O1 (20%) in the Eg line at 386 cm⁻¹; Si (46%), O1 (37%) and O2 (17%) in the A1g line at 1013 cm⁻¹. An element's sites are numbered in the structure's order.", "A separate calculation of its harmonic spectrum, by frozen waves, found no imaginary mode at its own wavevectors."]}, "run_times": {"this_property": ["r²SCAN DFPT Γ-point phonons, permittivity and Born charges with their ground state (14 atoms, 72 k-points, further k-points of its own for the field's response): 21 s on 16 vCPUs (AMD EPYC).", "r²SCAN DFPT Raman tensors and χ⁽²⁾ with their ground state (14 atoms, 3×3×3 k-mesh, 100-point k-mesh for the density and further k-points of its own for the field's response): 29 s on 16 vCPUs (AMD EPYC).", "Together these used 13 vCPU-minutes."]}}